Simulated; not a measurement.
{"formula": "Nb4ZnC2", "space_group": "Cmcm", "property": "orbital make-up of the electronic states", "method": {"name": "r²SCAN, with Löwdin's projections of the states", "program": "our DFT code", "known_error": "In our tests on 61 crystals, our DFT code and VASP agreed within 0.05 eV on a centre and 1 point on a share nine times in ten, but another choice of orbitals often changes a share by 10 to 60% of itself, and typically moves a centre by 0.1 eV, or by 0.3 for an early metal's d and 0.7 for a metal's p."}, "notes": ["Our DFT code projects the states on free atoms' orbitals, made orthogonal by Löwdin's method, and our own script averages over energy, so counts and shares are approximate.", "A shell's centre is the mean energy of the middle 80% of its filled states, over all its element's atoms, and its marks are the means around their 10% and 90% points. Its count includes its share of the bonds, so a formally empty shell has one too.", "In our tests against measurement (in arXiv:1505.05245 and arXiv:2007.11150), r²SCAN put the d states of Zn and Cd 1.6 to 3.2 eV too high.", "Energies are from the Fermi level, and states are counted down to −17 eV. A shell may have gaps between its marks, so its centre is a mean and needn't be a level. Weight in a distant band can pull a mark far out, and the centre too.", "Densities of states are of both spins, and are converged to about 5%, except beside narrow peaks and in dips. Those at the Fermi level are averaged over about 0.1 eV, so beside a steep edge they take in its tail.", "The rest of the states lies in shells that aren't named, such as most elements' outer s, or in no orbital, as between the atoms. Most metals' empty p shells aren't projected on, so their neighbours' counts and shares take in part of that weight."], "structure": {"cell": {"a": 3.281, "b": 10.6, "c": 11.179}, "sites": [["Nb", "4a", 0, 0, 0], ["Nb", "4c", 0, 0.4197, 0.25], ["Nb", "8f", 0, 0.2603, 0.6074], ["Zn", "4c", 0, 0.1091, 0.25], ["C", "8f", 0, 0.365, 0.0615]], "relaxed_in": "r²SCAN", "starting_structure": "a calculated one from the Alexandria database"}, "values": {"filled_shells": {"Nb 4d": {"electrons_per_atom": 4.2, "centre_eV": -2.94, "lower_mark_eV": -7.2, "upper_mark_eV": -0.7}, "Zn 3d": {"electrons_per_atom": 9.9, "centre_eV": -7.5, "lower_mark_eV": -7.6, "upper_mark_eV": -7.3}, "C 2p": {"electrons_per_atom": 3.2, "centre_eV": -4.34, "lower_mark_eV": -5.8, "upper_mark_eV": -2.8}}, "states_at_the_fermi_level_per_eV_per_atom": 0.41, "mean_states_per_eV_per_atom_in_ranges_from_the_fermi_level": {"−1.5 to 0 eV": 0.46, "−0.3 to 0 eV": 0.28, "0 to 0.3 eV": 0.48, "0 to 1.5 eV": 0.49}, "shares_at_the_fermi_level_percent": {"Nb 4d": 89, "C 2p": 4, "Zn 3d": 1, "the rest": 5}, "states_at_the_fermi_level_per_eV_per_atom_of_its_element": {"Nb 4d": 0.64, "Zn 3d": 0.031, "C 2p": 0.062}}, "ground_state": {"method": "r²SCAN", "program": "our DFT code", "energy_above_hull_meV_per_atom": 39, "magnetic_order": "none"}, "notes_on_the_results": {"notes": ["Within 1.5 eV of the Fermi level the density of states, per eV and atom and averaged over about 0.1 eV, is highest (0.68) at the lower end of that range. Within 1.5 eV of the Fermi level it is lowest (0.24) at −0.25 eV."]}, "run_times": {"this_property": ["Our DFT code, r²SCAN single point with density of states (14 atoms, 484 k-points, 2,646-point k-mesh for the density of states): 53 s on 16 vCPUs (AMD EPYC)."]}}